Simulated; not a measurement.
{"formula": "Mg2SiO4", "space_group": "Pnma", "property": "point defect", "of": {"defect": "interstitial O"}, "method": {"name": "HSE06 supercell at one k-point, with the atoms held where r²SCAN left them after a search in PBEsol, and corrected for its size", "program": "VASP 6.6.1, with our DFT code for the band gap and the permittivities, and pydefect 0.10.1 for the correction", "known_error": "This sort of defect wasn't checked systematically, but donors' levels deeper than 0.1 eV were 0.3 eV from measured ones on average, and anion vacancies' 0.5 eV."}, "notes": ["Charges from +2 to −2 were calculated, in a supercell of 112 atoms whose images lie 11.2 Å apart. There, at one mean-value k-point, away from Γ, VASP relaxed 17 defect structures with PBEsol, and then, with r²SCAN, the best at each charge that the defect held. A relaxation stops, often at its first step in the second functional, once it is predicted to gain under 4 meV more in the first or 8 meV in the second, and that gain is counted. One that runs out of steps may have up to 50 meV left. The size correction (after Kumagai and Oba) uses a static permittivity of 6.7 to 7.2 by axis.", "Only its likeliest places were calculated, so a lower one may have been missed.", "The remaining notes are on the crystal's structure and ground state.", "The gap in r²SCAN is typically 20 to 30% too narrow, by our tests."], "caution": "Some of these results are doubtful; see the notes after them.", "structure": {"cell": {"a": 10.184, "b": 5.974, "c": 4.752}, "sites": [["Mg", "4a", 0, 0, 0], ["Mg", "4c", 0.2232, 0.25, 0.4913], ["Si", "4c", 0.4062, 0.25, 0.9259], ["O", "4c", 0.0535, 0.25, 0.7221], ["O", "4c", 0.4085, 0.25, 0.2659], ["O", "8d", 0.163, 0.5326, 0.2764]], "relaxed_in": "r²SCAN", "starting_structure": "a measured one from the Crystallography Open Database"}, "values": {"stable_charges": null, "transition_levels": null}, "ground_state": {"method": "r²SCAN", "program": "our DFT code", "energy_above_hull_meV_per_atom": 0, "magnetic_order": "none"}, "notes_on_the_results": {"notes": ["VASP then ran HSE06 on five of the defect's structures and on the perfect cell, with the atoms held. Those are the states that were stable in r²SCAN or might become so, and the hybrid hasn't tested any other charge. The valence-band top is the perfect cell's highest level, moved by r²SCAN's step from its k-point to the true top, and the gap of 6.7 eV is HSE06's by our DFT code.", "Its levels in HSE06 aren't settled, since not every run finished soundly.", "Counting from the valence-band top, the study from r²SCAN's energies, in the same gap, has (+1/0) at 1.06 eV; (0/−2) at 3.76 eV.", "These further numbers aren't settled. By HSE06's own states, at +1, 0, −1 and −2, (+1/0) lies 0.96 eV above the valence-band top, and (0/−2) lies 2.92 eV below the conduction-band bottom.", "The remaining notes are on the crystal's structure and ground state.", "Only estimates put some other structures of this formula higher, so one may still be lower. They rest partly on a stored DFT result in ABINIT's r²SCAN, shifted by a fit to the scale of our DFT code's r²SCAN, and partly on structures that a learned potential relaxed, and DFT didn't."]}, "run_times": {"this_property": ["Our DFT code, r²SCAN single point (28 atoms, 36 k-points): 11 s on 4 vCPUs (AMD EPYC).", "Our DFT code, HSE06 single point (28 atoms, 16 k-points): 35 s on 16 vCPUs (AMD EPYC).", "Our DFT code, r²SCAN single point with band energies (28 atoms, 90 k-points, bands at 4 k-points): 19 s on 4 vCPUs (AMD EPYC).", "Our DFT code, r²SCAN DFPT Γ-point phonons, permittivity and Born charges with their ground state (28 atoms, 36 k-points, further k-points of its own for the field's response): 73 s on 16 vCPUs (Intel Xeon).", "pydefect, finite-size charge corrections, 19 runs: 2 to 3 s each on 4 vCPUs, summing to 48 s.", "Its runs, timed or not, include those on the perfect crystal, and the semilocal search for the defect's structures."]}}